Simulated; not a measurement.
{"formula": "Nb3Se5Cl7", "space_group": "P2_1/m", "property": "the band gap in LAK, TASK, mTASK or HLE17, semilocal stand-ins for a hybrid", "method": {"name": "a meta-GGA made for gaps, starting from the crystal as relaxed in r²SCAN+rVV10", "program": "VASP 6.6.1", "settings": {"functional": "LAK"}, "run_in": "LAK", "in_general": "Each meta-GGA is self-consistent on the ground state's structure and magnetic order, without spin–orbit coupling. Against measured gaps, our mean signed errors for s–p semiconductors and for insulators over 4.5 eV were: TASK +0.1 and −0.5 eV, mTASK +0.4 and +0.5, LAK −0.2 and −2.4, HLE17 −0.3 and −1.7, and r²SCAN −0.6 and −2.5. All were low for oxides with empty d shells, and TASK averaged −0.7 in oxides and fluorides. VASP gives the levels, and our own scripts find the band edges. Any check in GPAW calls Libxc through a wrapper of our own for LAK and HLE17, and makes some of its PAW files afresh."}, "structure": {"cell": {"a": 7.62, "b": 12.661, "c": 8.093, "beta": 106.88}, "sites": [["Nb", "2e", 0.0958, 0.25, 0.018], ["Nb", "4f", 0.4769, 0.1096, 0.4405], ["Se", "2e", 0.0719, 0.25, 0.7322], ["Se", "4f", 0.2112, 0.5298, 0.3728], ["Se", "4f", 0.3131, 0.026, 0.6548], ["Cl", "2e", 0.2103, 0.25, 0.3713], ["Cl", "2e", 0.5547, 0.25, 0.6833], ["Cl", "2e", 0.6754, 0.25, 0.3525], ["Cl", "4f", 0.1078, 0.6171, 0.9613], ["Cl", "4f", 0.3526, 0.1169, 0.0984]], "relaxed_in": "r²SCAN+rVV10", "starting_structure": "a measured one from the Crystallography Open Database"}, "values": {"band_gap_in_LAK_in_eV": 1.42, "excess_of_the_least_direct_gap_over_the_band_gap_in_LAK_in_eV": 0.04}, "notes_on_the_results": {"notes": ["Band gap in LAK, by VASP, on the structure that r²SCAN+rVV10 gave: 1.42 eV, indirect, from the zone-boundary point k = (0.5, 0, 0) to the zone-boundary point k = (0, 0, 0.5). The least direct gap is 1.46 eV, at the zone-boundary point k = (0.5, 0, −0.5). Here k is in the reciprocal axes of the conventional cell.", "Band gap in r²SCAN+rVV10 itself, by our DFT code in the ground state: 1.25 eV, indirect, from the zone-boundary point k = (0.5, 0, 0) to the zone-boundary point k = (0, 0, 0.5)."]}, "run_times": {"this_calculation": ["VASP, LAK ground state and band-edge search (30 atoms, 12 k-points): 50 min on 16 vCPUs (Intel Xeon)."]}}